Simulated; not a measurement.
{"formula": "Mg6FeO8", "space_group": "Fm-3m", "property": "electronic permittivity and Born charges", "method": {"name": "HSE06 perturbation theory, with the ions held, on the structure from r²SCAN+U (U = 2.5 eV on Fe), in its magnetic order and averaged over that order's domains", "program": "dft", "known_error": "In our tests of HSE06 on 15 magnetic insulators, beside four in which it gave no value or didn't finish, the electronic permittivity was typically 6% from the measured one, and no crystal's mean error was much over 10%, except in two compounds of Eu, whose values were 20 and 51% too high."}, "notes": ["The indices and the reflectance, at normal incidence, hold well below the gap and above the vibrations, and the polarisability is by Clausius and Mossotti's relation.", "Tensors have x along a and y in the plane of a and b, and a Born tensor is that of the atom at its site's listed position, with a row for each direction of the field. An element's sites are numbered in the structure's order.", "The structure's stability wasn't tested in HSE06.", "The remaining notes are on the crystal's structure and ground state.", "In our tests on oxides, the gap in r²SCAN with a U missed measured ones by 0.5 eV on average, and was about as often too wide as too narrow.", "r²SCAN+U can choose the wrong magnetic order, or give one to a crystal that really has none."], "values": {"electronic_permittivity": 3.42, "refractive_index": 1.85, "principal_refractive_indices": [1.85, 1.85, 1.85], "birefringence": 0.0, "reflectance_below_the_gap": 0.089, "electronic_polarisability_Å3_per_formula_unit": 15.5, "electronic_permittivity_tensor": [[3.42, 0, 0], [0, 3.42, 0], [0, 0, 3.42]], "born_charges_e": [{"site": "Mg", "mean": 1.98, "tensor": [[2.04, 0, 0], [0, 1.95, 0.9], [0, 0.9, 1.95]]}, {"site": "Fe", "mean": 2.72}, {"site": "O1", "mean": -1.91}, {"site": "O2", "mean": -1.8, "tensor": [[-2.34, 0, 0], [0, -1.53, 0], [0, 0, -1.53]]}]}, "structure": {"cell": {"a": 8.35}, "sites": [["Mg", "24d", 0, 0.25, 0.25], ["Fe", "4a", 0, 0, 0], ["O", "8c", 0.25, 0.25, 0.25], ["O", "24e", 0.2282, 0, 0]], "relaxed_in": "r²SCAN+U (U = 2.5 eV on Fe)", "starting_structure": "a calculated one, made by putting other elements into a structure from the Materials Project or the Crystallography Open Database and relaxing it with the learned potential PET-OMat"}, "ground_state": {"method": "r²SCAN+U", "program": "dft", "energy_above_hull_meV_per_atom": 19, "magnetic_order": "antiferromagnetic"}, "run_times": {"this_property": ["HSE06 single point (30 atoms, 18 k-points, spin-polarised): 5.5 min on 16 vCPUs (AMD EPYC).", "HSE06 DFPT permittivity and Born charges with their ground state (30 atoms, 18 k-points, further k-points of its own for the field's response, spin-polarised): 5.3 min on 32 vCPUs (Intel Xeon).", "Together these used 4.3 vCPU-hours."]}}